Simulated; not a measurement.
{"formula": "Np3As4", "space_group": "I-43d", "property": "magnetic ground state among collinear orders", "method": {"name": "r²SCAN", "program": "dft", "known_error": "On compounds of Ce, Yb and the actinides in our tests, it told rightly whether a magnet has a net moment or is an antiferromagnet in 29 of 41, and gave moments to 30 of 43 that have no magnetic order."}, "notes": ["The moments are spins alone, and a site's is that within a sphere whose radius is about 0.4 of its atom's shortest bond.", "The values with spin–orbit coupling rest on a further run, with no atom moved and the spins started along c. All the others leave it out. A small change in an actinide's spin doesn't show that the coupling matters little.", "A partly filled 5f shell has several states in r²SCAN, and a calculation can end in one that is up to 0.1 eV per atom above the lowest, with another gap and another ranking of the magnetic orders. In our tests, r²SCAN's volumes for metals with moments on uranium, plutonium or americium ran from 6% too small to 15% too large.", "The moments on neptunium are the spins alone, without the orbital moment, which opposes the spin and is usually as large or larger. The real moments on neptunium, and their order, may be quite different, and in many such metals they vanish.", "DFT can miss strong correlation in the 5f bands of neptunium, so the real states at the Fermi level may be quite different.", "r²SCAN can give a metal moments that are too large, or that the real one lacks, and can choose the wrong order."], "caution": "Some of these results are doubtful; see the notes after them.", "values": {"magnetic_order": "antiferromagnetic", "kind_of_order_is_decided_in_this_method": true, "net_moment_μB_per_formula_unit": 0.0, "site_moments_μB": {"Np": [3.45, -3.45, 3.41, -3.41], "As": [0.06, -0.06, 0.03, -0.03]}, "with_spin_orbit": {"sizes_of_spin_moments_μB": {"Np": 3.22}}, "without_it_on_the_same_k_points": {"sizes_of_spin_moments_μB": {"Np": 3.44}}, "list_of_orders_from_another_structure_or_filling": [{"order": "the ground state's order (spins opposed in 2/3 of the Np–Np pairs at 4.02 Å and 1/3 at 4.81 Å)", "energy_meV_per_magnetic_atom": -81}, {"order": "spins opposed in half of the Np–Np pairs at 4.02 Å and half at 4.81 Å", "energy_meV_per_magnetic_atom": -70}, {"order": "spins opposed in half of the Np–Np pairs at 4.02 Å and all at 4.81 Å", "energy_meV_per_magnetic_atom": -68}, {"order": "spins opposed in half of the Np–Np pairs at 4.02 Å and 2/3 at 4.81 Å", "energy_meV_per_magnetic_atom": -66}, {"order": "parallel spins", "energy_meV_per_magnetic_atom": 0}]}, "measured": ["Measured: saturation moment per atom 0.57 μB (magnetization)."], "structure": {"cell": {"a": 8.674}, "sites": [["Np", "12a", 0.375, 0, 0.25], ["As", "16c", 0.0778, 0.0778, 0.0778]], "relaxed_in": "r²SCAN", "starting_structure": "a calculated one from the Materials Project"}, "ground_state": {"method": "r²SCAN", "program": "dft", "energy_above_hull_meV_per_atom": 33}, "notes_on_the_results": {"notes": ["By their coarse meshes of k-points, the list's energies can be several meV off.", "Spins are opposed in 2/3 of the Np–Np pairs at 4.06 Å and in 1/3 at 4.85 Å. The spins form (100) layers 1.1 Å apart, two up and two down.", "No state is clearly lower than this one, of those found from eight collinear starts. The list's distances and energies, per Np, are from rougher runs with fewer k-points, on the structure to which parallel spins first relaxed. With the two compared states relaxed and with the full k-points, this state lies 6.5 meV per Np below parallel spins. The list leaves out further states, from −66 up.", "Parallel spins gain 88 meV per Np by a distortion that changes the crystal's symmetry, to which an opposed order led, and the comparison allows for that. Much of that gain may come from another filling of the f orbitals, and not from the atoms' moves.", "In its magnetic order, a distortion strains the crystal by up to 0.8% and shifts atoms by up to 0.02 Å, which is averaged out in the structure that is given.", "The list is from before parallel spins gained 88 meV per Np, so its differences hold much of that gain, and aren't couplings of the spins."]}}